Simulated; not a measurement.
{"formula": "Al2SiTe", "space_group": "I-42d", "property": "point defect", "of": {"defect": "N on Si's site"}, "method": {"name": "HSE06 supercell at one k-point, with the atoms held where r²SCAN+rVV10 left them after a search in PBEsol, and corrected for its size", "program": "VASP 6.6.1, with our DFT code for the band gap and the permittivities, and pydefect 0.10.1 for the correction"}, "notes": ["Charges from +1 to −1 were calculated, in a supercell of 48 atoms whose images lie 11.1 Å apart. There, at one mean-value k-point, away from Γ, VASP relaxed nine defect structures with PBEsol, and then, with r²SCAN+rVV10, the best at each charge that the defect held. A relaxation stops, often at its first step in the second functional, once it is predicted to gain under 4 meV more in the first or 8 meV in the second, and that gain is counted. One that runs out of steps may have up to 50 meV left. The size correction (after Kumagai and Oba) uses a static permittivity of 11.5 to 12.1 by axis.", "Only the nearest neighbours are listed, so longer bonds may be left out.", "The remaining notes are on the crystal's structure and ground state.", "The gap in r²SCAN+rVV10 is typically 20 to 30% too narrow, by our tests.", "With spin–orbit coupling a gap in r²SCAN+rVV10 is usually too narrow, so it needn't be nearer the real one than the gap without."], "caution": "Some of these results are doubtful; see the notes after them.", "values": {"host_band_gap_eV": 1.58, "stable_charges": [1, 0, -1], "transition_levels": [{"charges": "+1/0", "above_valence_band_eV": null, "below_conduction_band_eV": null}, {"charges": "0/-1", "above_valence_band_eV": null, "below_conduction_band_eV": null}]}, "structure": {"cell": {"a": 5.941, "c": 11.883}, "sites": [["Al", "8d", 0.2047, 0.25, 0.125], ["Si", "4a", 0, 0, 0], ["Te", "4b", 0, 0, 0.5]], "relaxed_in": "r²SCAN+rVV10", "starting_structure": "a calculated one from the Alexandria database"}, "ground_state": {"method": "r²SCAN+rVV10", "program": "our DFT code", "energy_above_hull_meV_per_atom": 41, "magnetic_order": "none"}, "notes_on_the_results": {"notes": ["VASP then ran HSE06 on three of the defect's structures and on the perfect cell, with the atoms held. Those are the states that were stable in r²SCAN or might become so, and the hybrid hasn't tested any other charge. The valence-band top is the perfect cell's highest level, moved by r²SCAN's step from its k-point to the true top, and the gap of 1.6 eV is HSE06's by our DFT code. These values leave out spin–orbit coupling, which narrows the ground state's gap by 0.12 eV.", "A carrier is widely spread in the hybrid. In so small a cell its exchange with itself and the size correction then make its level too deep, so that isn't settled.", "As the Fermi level rises through the gap, the defect's charge goes from +1 to 0, then −1. (+1/0) isn't settled, and came out 1.24 eV above the valence-band top and 0.34 eV below the conduction-band bottom. (0/−1) isn't settled, and came out 1.42 eV above the valence-band top and 0.17 eV below the conduction-band bottom.", "Counting from the valence-band top, the study from r²SCAN+rVV10's energies, in the same gap, has (+1/−1) at 1.28 eV.", "At a charge of +1, it has 4 Al at 2.02 Å, where Si had 4 Al at 2.43 Å. At a charge of 0, with one unpaired electron and 41% of the atoms' spin on three Al and one N, it has 4 Al at 2.00 Å, where Si had 4 Al at 2.43 Å. At a charge of −1, it has 4 Al at 1.91 to 2.10 Å, where Si had 4 Al at 2.43 Å, and lies 0.4 Å off the site, and one Al atom has moved 0.8 Å towards the defect's site.", "At a charge of 0 a carrier has a wide orbital, which in so small a cell gains up to 0.10 eV too much by exchange with itself, so it may be bound that much less.", "At a charge of −1 the extra electrons spread widely from each of the search's usual starting structures that settled in PBEsol, whose conduction band lies too low. So two distorted starting structures were relaxed again at a k-point where that band lies 0.39 eV higher. The lowest structure that kept those electrons localised was relaxed in r²SCAN+rVV10 at the usual k-point, and kept them there too."], "on_the_method": {"known_error": "Twenty donors' levels were 0.13 eV from measured ones on average, but the eight deeper than 0.1 eV were 0.3 off and the worst 1.2."}}, "run_times": {"this_property": ["Our DFT code, r²SCAN single point, 2 runs (8 atoms): 4 s (75 k-points) and 9 s (200 k-points) on 4 vCPUs.", "Our DFT code, r²SCAN single point with band energies, 3 runs (8 atoms, 75 k-points): from 5 s (bands at 6 k-points) to 8 s (bands at 22 k-points) on 4 vCPUs, summing to 20 s.", "Our DFT code, HSE06 single point with band energies (8 atoms, 75 k-points, bands at 3 k-points): 58 s on 16 vCPUs (AMD EPYC).", "Our DFT code, r²SCAN single point with band energies (8 atoms, 5×5×5 k-mesh, bands at 4 k-points): 7 s on 4 vCPUs (AMD EPYC).", "Our DFT code, r²SCAN DFPT Γ-point phonons, permittivity and Born charges with their ground state (8 atoms, 147 k-points, 8×8×8 k-mesh for the density and further k-points of its own for the field's response): 28 s on 16 vCPUs (AMD EPYC).", "pydefect, finite-size charge corrections, 12 runs: 2 to 3 s each on 4 vCPUs, summing to 32 s.", "Its runs, timed or not, include those on the perfect crystal, and the semilocal search for the defect's structures."]}}